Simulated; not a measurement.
{"formula": "CaCo2GeP", "space_group": "I4mm", "property": "relaxed structure and formation energy", "method": {"name": "r²SCAN", "program": "dft", "known_error": "On magnetic metals in our tests, it missed measured formation enthalpies by 0.08 eV per atom and volumes by 2% on average. Its competing phases and elements may have used one too. Put on one zero, their energies agreed within 0.13 meV per atom in nine of ten, but about one magnetic run in fifty ended in another state."}, "notes": ["A learned potential took the relaxation's first steps, and DFT finished it. No distortion of lower symmetry was looked for, except any that an order of spins or orbitals brings, so the crystal may be unstable against one.", "The hull is built from a list of measured and predicted phases of these elements, in the same method. Most of those were relaxed by a learned potential and then loosely by DFT, which in a few left the potential's cell as it was.", "In our tests the cohesive energies of 22 transition metals missed by 0.4 eV per atom on average, and a compound carries its elements' errors in proportion.", "The states at the Fermi level are averaged over about 0.1 eV.", "Our list of phases has no other structure of this formula, so none was compared.", "r²SCAN puts the magnetic metals Cr, Fe and Co too low in energy beside many of their compounds, so one that has been made can seem unstable, most of all where that element is among its competing phases. In our tests, the formation energies of CoSb, Co₂P, Zr₂Co, HfCo₂, FeGe, FeSi and Cr₃Si lay about 0.1 to 0.2 eV per atom above measured ones, but those of Pt's alloys with Cr or Fe (CrPt₃, FePt, FePt₃ and Fe₃Pt) lay about as far below.", "r²SCAN can give a metal moments that are too large, or that the real one lacks, and can choose the wrong order."], "caution": "Some of these results are doubtful; see the notes after them.", "values": {"formation_energy_eV_per_atom": -0.64, "energy_above_hull_meV_per_atom": 0, "cohesive_energy_eV_per_atom": 4.4, "band_gap_eV": 0.0, "states_at_fermi_level_per_eV_per_atom": 0.45, "unenhanced_sommerfeld_coefficient_mJ_per_K2_per_mol_of_atoms": 1.07, "density_g_per_cm3": 5.79, "volume_Å3_per_atom": 15.01, "magnetic_order": "antiferromagnetic", "kind_of_order_is_decided_in_this_method": false, "net_moment_μB_per_formula_unit": 0.0, "dimensions_of_bonding": 3, "is_polar": true, "nearest_neighbours_Å": {"Co–P": 2.2, "Co–Ge": 2.32, "Ca–Ge": 3.05}, "neighbours": {"Ca": "4 Ge at 3.05 Å, 4 P at 3.05 Å and 8 Co (4 at 3.07 and 4 at 3.25 Å) [1 more P at 3.65 Å]", "Co": "2 P at 2.20 Å, 2 Ge at 2.32 Å, 4 Co at 2.74 Å and 4 Ca (2 at 3.07 and 2 at 3.25 Å)", "Ge": "4 Co at 2.32 Å, 1 P at 2.66 Å and 4 Ca at 3.05 Å", "P": "4 Co at 2.20 Å, 1 Ge at 2.66 Å and 4 Ca at 3.05 Å"}, "shortest_distances_of_other_pairs_Å": {"Ca–Ca": 3.88, "Ge–Ge": 3.88}, "lowest_mixture_of_other_formulas": [{"formula": "CaCo2Ge2", "space_group": "I4/mmm", "share_of_atoms": 0.5, "formation_energy_eV_per_atom": -0.398, "structure_is_from": "the Materials Project"}, {"formula": "CaCo2P2", "space_group": "I4/mmm", "share_of_atoms": 0.5, "formation_energy_eV_per_atom": -0.858, "structure_is_from": "the Materials Project"}], "energy_above_that_mixture_meV_per_atom": -12}, "structure": {"cell": {"a": 3.881, "c": 9.962}, "sites": [["Ca", "2a", 0, 0, 0], ["Co", "4b", 0, 0.5, 0.2387], ["Ge", "2a", 0, 0, 0.3671], ["P", "2a", 0, 0, 0.6337]], "relaxed_in": "r²SCAN", "before_relaxation": {"source": "a calculated one from the Open Quantum Materials Database", "space_group": "I4mm", "cell": {"a": 3.875, "c": 10.058}, "sites": [["Ca", "2a", 0, 0, 0], ["Co", "4b", 0, 0.5, 0.2381], ["Ge", "2a", 0, 0, 0.3696], ["P", "2a", 0, 0, 0.6309]]}}, "notes_on_the_results": {"notes": ["Through its 4 P, Ca shares edges with 4 Ca, and corners with 4 Ca (Ca–P–Ca 128°). That count leaves out Co and Ge.", "The formation energy is relative to fcc Ca, ferromagnetic fcc Co (lower in r²SCAN than its usual form), diamond Ge and black P (measured enthalpies usually start from red P or else from white P, which lies higher).", "The relaxed crystal is itself among the listed phases, one from OQMD.", "The magnetic order is undecided, since the lowest states are too close to rank with confidence.", "In its magnetic order, a distortion strains the crystal by up to 1.2%, which is averaged out in the structure that is given."]}, "run_times": {"relaxation_and_ground_state": ["The learned potential PET-OMat, first guess at the structure, which DFT may not use (5 atoms): 13 s on 4 vCPUs (AMD EPYC).", "r²SCAN single point, 10 runs: from 7 s (5 atoms, 576 k-points, light settings) to 28 s (5 atoms, 1,200 k-points, spin-polarised) on 4 vCPUs (AMD EPYC), summing to 3.5 min.", "r²SCAN single point, 6 runs (spin-polarised): from 13 s (10 atoms, 600 k-points) to 26 s (20 atoms, 144 k-points, light settings) on 16 vCPUs (AMD EPYC), summing to 2.2 min.", "r²SCAN relaxation (5 atoms, 512 k-points, spin-polarised, 7 steps): 37 s on 4 vCPUs (AMD EPYC).", "r²SCAN relaxation, 4 runs (10 atoms, spin-polarised): from 20 s (600 k-points, 4 steps) to 32 s (640 k-points, 5 steps) on 16 vCPUs (AMD EPYC), summing to 94 s.", "r²SCAN single point (5 atoms, 576 k-points, spin-polarised, light settings): 2.2 min on 4 vCPUs (AMD EPYC).", "r²SCAN single point (20 atoms, 144 k-points, spin-polarised, light settings): 64 s on 16 vCPUs (AMD EPYC).", "r²SCAN single point with band energies (10 atoms, 600 k-points, bands at 252 k-points, spin-polarised): 45 s on 16 vCPUs (AMD EPYC).", "Together these used 1.9 vCPU-hours."]}}